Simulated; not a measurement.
{"formula": "Sr3W2O9", "space_group": "C2/c", "property": "relaxed structure and formation energy", "method": {"name": "r²SCAN", "program": "dft", "known_error": "On oxides and halides in our tests, it missed measured formation enthalpies by 0.07 eV per atom and volumes by 1% on average. Its competing phases and elements may have used one too. Put on one zero, their energies agreed within 0.13 meV per atom in nine of ten, but about one magnetic run in fifty ended in another state."}, "notes": ["The values with spin–orbit coupling rest on a further run, with no atom moved. All the others leave it out.", "The hull is built from a list of measured and predicted phases of these elements, in the same method. Most of those were relaxed by a learned potential and then loosely by DFT, which in a few left the potential's cell as it was.", "In our tests the cohesive energies of 22 transition metals missed by 0.4 eV per atom on average, and a compound carries its elements' errors in proportion.", "A label such as Sr1 counts that element's sites, in the structure's order.", "The measured crystal that matches it was made under high pressure, and may be only metastable at normal pressure.", "The formation energy is relative to fcc Sr (ferromagnetic in r²SCAN, unlike the real metal; the moments lower that metal by about 8 meV per Sr atom), bcc W and O₂ molecules.", "In a wide-gap oxide of Ti, V, Nb, Ta, Mo or W, the gap in r²SCAN is typically 0 to 15% below the measured edge of absorption, by our tests."], "structure": {"cell": {"a": 9.666, "b": 5.585, "c": 13.778, "beta": 103.15}, "sites": [["Sr", "4e", 0, 0.2405, 0.25], ["Sr", "8f", 0.1036, 0.2517, 0.5629], ["W", "8f", 0.1988, 0.259, 0.844], ["O", "4e", 0, 0.7472, 0.25], ["O", "8f", 0.1163, 0.2061, 0.0906], ["O", "8f", 0.1202, 0.4829, 0.9124], ["O", "8f", 0.158, 0.0075, 0.4061], ["O", "8f", 0.2441, 0.4295, 0.2614]], "relaxed_in": "r²SCAN", "before_relaxation": {"source": "a measured one from the Crystallography Open Database", "space_group": "C2/c", "cell": {"a": 9.637, "b": 5.564, "c": 13.763, "beta": 103.5}, "sites": [["Sr", "4e", 0, 0.2469, 0.25], ["Sr", "8f", 0.1044, 0.2509, 0.5653], ["W", "8f", 0.1989, 0.253, 0.8448], ["O", "4e", 0, 0.7663, 0.25], ["O", "8f", 0.1146, 0.2148, 0.091], ["O", "8f", 0.1265, 0.4803, 0.9118], ["O", "8f", 0.1561, 0.0113, 0.409], ["O", "8f", 0.2409, 0.4662, 0.2554]]}}, "values": {"formation_energy_eV_per_atom": -2.916, "energy_above_hull_meV_per_atom": 20, "cohesive_energy_eV_per_atom": 6.27, "band_gap_eV": 3.31, "gap_is_direct": true, "least_direct_gap_eV": 3.31, "density_g_per_cm3": 7.1, "volume_Å3_per_atom": 12.93, "magnetic_order": "none", "formation_energy_with_spin_orbit_eV_per_atom": -2.908, "band_gap_with_spin_orbit_eV": 3.24, "least_direct_gap_with_spin_orbit_eV": 3.24, "dimensions_of_bonding": 3, "is_polar": false, "nearest_neighbours_Å": {"W–O": 1.8, "Sr–O": 2.56}, "neighbours": {"Sr1": "12 O at 2.56 to 3.06 Å [SrO₁₂ cuboctahedron]", "Sr2": "12 O at 2.58 to 3.29 Å [SrO₁₂ anticuboctahedron]", "W": "6 O at 1.80 to 2.18 Å [WO₆ octahedron, uneven bonds, angles 83 to 99°]", "O1": "2 W at 2.06 Å (178° apart) and 4 Sr (1 at 2.76, 1 at 2.83 and 2 at 2.97 Å)", "O2": "1 W at 1.82 Å and 4 Sr (3 at 2.58 to 2.69 and 1 at 3.05 Å)", "O3 and O4": "1 W at 1.80 to 1.83 Å and 4 Sr at 2.58 to 3.03 Å", "O5": "2 W at 1.97 and 2.18 Å (159° apart) and 4 Sr (2 at 2.56 to 2.73 and 2 at 3.06 to 3.29 Å)"}, "shortest_distances_of_other_pairs_Å": {"Sr–W": 3.43, "Sr–Sr": 3.62}, "lowest_mixture_of_other_formulas": [{"formula": "Sr2WO5", "space_group": "C2/m", "share_of_atoms": 0.571, "formation_energy_eV_per_atom": -2.97, "structure_is_from": "our own calculations"}, {"formula": "SrWO4", "space_group": "I4_1/a", "share_of_atoms": 0.429, "formation_energy_eV_per_atom": -2.89, "structure_is_from": "the Materials Project"}], "energy_above_that_mixture_meV_per_atom": 20}, "measured": ["Measured at 298 K: a = 9.637 Å, b = 5.564 Å, c = 13.763 Å and β = 103.50° (Urushihara et al., Acta crystallographica. Section C, Structural chemistry, 2018; COD 2311977). That crystal was made under high pressure. The relaxed volume is 0.9% larger. In the measured cell, the relaxed fractional coordinates put every atom within 0.22 Å of its measured place."], "notes_on_the_results": {"notes": ["DFT reaches this structure both by itself and after a learned potential has taken the relaxation's first steps. No distortion of lower symmetry was looked for, except any that an order of spins or orbitals brings, so the crystal may be unstable against one.", "Through its 12 O, Sr1 shares faces with 8 Sr and 6 W, and corners with 6 Sr. Through its 12 O, Sr2 shares faces with 7 Sr and 4 W, and corners with 9 Sr and 3 W. Through its 6 O, W shares faces with 7 Sr, and corners with 3 Sr and 3 W (W–O–W 159 to 178°).", "Another structure of this formula, one from the Materials Project in space group R-3c, lies 50 meV per atom above the crystal.", "No moments survive from a start with parallel spins.", "The band gap is direct, at Γ. The valence bands are as high at a point near k = (0, 0.2, 0), to within 0.01 eV. Here k is in the reciprocal axes of the conventional cell."]}, "run_times": {"relaxation_and_ground_state": ["The learned potential PET-MAD, first guess at the structure, which DFT may not use (28 atoms): 19 s on 4 vCPUs (AMD EPYC).", "r²SCAN single point, 3 runs (28 atoms): from 6 s (30 k-points, spin-polarised) to 8 s (120 k-points) on 16 vCPUs (AMD EPYC), summing to 21 s.", "r²SCAN single point (28 atoms, 24 k-points): 6 s on 4 vCPUs (AMD EPYC).", "r²SCAN relaxation, 2 runs (28 atoms): 7 s (24 k-points, 6 steps) and 9 s (30 k-points, 7 steps) on 16 vCPUs (AMD EPYC).", "r²SCAN single point with band energies, 2 runs (28 atoms, 30 k-points): 6 s (bands at 22 k-points) and 10 s (bands at 73 k-points) on 16 vCPUs (AMD EPYC).", "r²SCAN+SOC single point with band energies (28 atoms, 24 k-points, bands at 10 k-points): 21 s on 16 vCPUs (AMD EPYC).", "Together these used 21 vCPU-minutes."]}}